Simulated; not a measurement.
{"formula": "Pb2As3O6Br", "space_group": "P2_1/m", "property": "phonon spectrum", "method": {"name": "harmonic phonons by finite displacements in r²SCAN", "program": "The DFT code for the forces and phonopy 4.13 for the interpolation, with our own scripts for the force constants and sums", "known_error": "In our tests of r²SCAN on insulators without moments, the highest optical frequency at Γ, without any longitudinal shift, was typically 1.3% from the measured one (91 crystals) and the entropy at 298 K 1.2% (62), with nine in ten within about 6 and 4%, but one soft polar mode was 30% too low."}, "notes": ["The force constants are from frozen waves at 8 distinct wavevectors, on a superlattice that is at least 10 Å across.", "The LO–TO splitting is from Born charges and ε∞ found by perturbation theory with r²SCAN.", "The optical frequencies at Γ are without the shift of the longitudinal modes.", "The sums over the modes are given whether or not the crystal survives to each temperature, and leave out anharmonicity and thermal expansion.", "An instability between the calculated wavevectors could be missed, as could a weak one to a uniform strain.", "The Debye temperature is that of a Debye spectrum with the same mean frequency, and can lie far from the usual one, which rests on the sound waves.", "Wavevectors q are in the reciprocal axes of the conventional cell.", "The vibrations are calculated without spin–orbit coupling, which can shift them with such heavy atoms.", "The remaining notes are on the crystal's structure and ground state.", "The gap in r²SCAN is typically 20 to 30% too narrow, by our tests.", "With spin–orbit coupling a gap in r²SCAN is usually too narrow, so it needn't be nearer the real one than the gap without."], "caution": "Some of these results are doubtful; see the notes after them.", "values": {"has_imaginary_modes": false, "highest_frequency_cm-1": 787, "optical_frequencies_at_gamma_cm-1": [27, 33, 42, 43, 52, 54, 58, 59, 60, 65, 66, 69, 70, 71, 74, 77, 79, 94, 97, 104, 107, 108, 110, 119, 119, 124, 151, 155, 159, 162, 164, 164, 165, 176, 177, 225, 234, 249, 260, 275, 287, 294, 295, 343, 344, 346, 362, 375, 376, 411, 412, 488, 488, 488, 505, 549, 549, 576, 591, 594, 598, 611, 614, 713, 726, 754, 754, 780, 782], "highest_longitudinal_frequency_at_gamma_cm-1": 784, "frequencies_at_zone_boundary_cm-1": {"q = (0, 0, 1/2)": [13, 18, 19, 29, 34, 40, 43, 54, 56, 57, 58, 60, 62, 63, 67, 70, 72, 80, 84, 88, 96, 97, 103, 106, 111, 112, 117, 123, 124, 152, 155, 159, 162, 163, 166, 166, 176, 178, 225, 234, 254, 255, 275, 287, 294, 295, 343, 344, 346, 368, 376, 398, 410, 413, 488, 488, 490, 518, 549, 549, 591, 593, 597, 598, 611, 614, 722, 728, 757, 758, 774, 787], "q = (1/2, 0, 0)": [20, 21, 30, 34, 38, 40, 42, 43, 55, 56, 58, 60, 62, 63, 70, 70, 71, 71, 84, 90, 94, 96, 106, 109, 111, 115, 121, 121, 122, 151, 153, 154, 156, 159, 164, 165, 170, 191, 228, 244, 251, 259, 272, 284, 304, 312, 341, 345, 349, 353, 369, 374, 408, 427, 488, 488, 492, 508, 549, 549, 578, 592, 594, 598, 642, 687, 709, 717, 762, 763, 778, 779], "q = (1/2, 0, 1/2)": [20, 21, 31, 34, 39, 39, 43, 51, 52, 54, 56, 60, 63, 66, 70, 70, 70, 74, 79, 88, 97, 97, 106, 109, 112, 112, 120, 122, 123, 151, 154, 156, 157, 158, 163, 166, 170, 188, 228, 244, 252, 256, 272, 284, 305, 306, 341, 346, 349, 358, 368, 379, 409, 423, 488, 488, 496, 505, 549, 549, 586, 589, 592, 598, 650, 680, 700, 720, 763, 764, 773, 784], "q = (1/2, 1/2, 0)": [37, 37, 43, 43, 51, 51, 56, 56, 58, 58, 64, 64, 69, 69, 72, 72, 78, 78, 92, 92, 99, 99, 103, 103, 108, 108, 132, 132, 148, 148, 162, 162, 174, 174, 197, 197, 216, 216, 226, 226, 251, 251, 265, 265, 315, 315, 343, 343, 365, 365, 371, 371, 398, 398, 483, 483, 535, 535, 554, 554, 596, 596, 604, 604, 659, 659, 719, 719, 757, 757, 768, 768], "q = (0, 1/2, 1/2)": [37, 37, 47, 47, 52, 52, 59, 59, 62, 62, 63, 63, 68, 68, 78, 78, 84, 84, 89, 89, 99, 99, 99, 99, 110, 110, 134, 134, 143, 143, 156, 156, 176, 176, 200, 200, 218, 218, 222, 222, 253, 253, 265, 265, 310, 310, 344, 344, 356, 356, 382, 382, 406, 406, 485, 485, 533, 533, 553, 553, 597, 597, 604, 604, 660, 660, 721, 721, 749, 749, 771, 771], "q = (0, 1/2, 0)": [38, 38, 47, 47, 52, 52, 59, 59, 61, 61, 64, 64, 67, 67, 78, 78, 82, 82, 89, 89, 98, 98, 101, 101, 111, 111, 133, 133, 143, 143, 157, 157, 175, 175, 200, 200, 219, 219, 222, 222, 254, 254, 265, 265, 310, 310, 344, 344, 356, 356, 383, 383, 402, 402, 485, 485, 533, 533, 554, 554, 597, 597, 603, 603, 663, 663, 721, 721, 753, 753, 767, 767], "q = (1/2, 1/2, 1/2)": [39, 39, 43, 43, 50, 50, 56, 56, 60, 60, 63, 63, 70, 70, 72, 72, 80, 80, 92, 92, 98, 98, 101, 101, 109, 109, 133, 133, 148, 148, 162, 162, 174, 174, 197, 197, 216, 216, 225, 225, 252, 252, 265, 265, 313, 313, 343, 343, 367, 367, 372, 372, 400, 400, 483, 483, 536, 536, 554, 554, 596, 596, 604, 604, 657, 657, 721, 721, 750, 750, 772, 772]}, "dispersion_cm-1": {"(ζ, 0, 0)": {"ζ = 0": [0, 0, 0, 27, 33, 42, 43, 52, 54, 59, 60, 60, 65, 66, 70, 71, 74, 76, 77, 79, 94, 97, 105, 107, 109, 111, 119, 124, 126, 151, 155, 159, 162, 163, 164, 165, 176, 185, 225, 234, 249, 260, 275, 287, 294, 311, 343, 344, 346, 362, 375, 377, 412, 420, 488, 488, 488, 508, 549, 549, 577, 591, 594, 598, 611, 699, 719, 726, 754, 754, 780, 782], "ζ = 1/4*": [14, 15, 27, 32, 35, 40, 42, 43, 55, 56, 59, 60, 64, 65, 71, 71, 71, 74, 81, 84, 92, 101, 104, 108, 109, 114, 120, 123, 123, 151, 153, 157, 160, 160, 164, 165, 173, 188, 226, 239, 250, 259, 273, 285, 299, 311, 342, 344, 347, 358, 372, 376, 410, 424, 488, 488, 490, 508, 549, 549, 577, 591, 596, 598, 624, 696, 712, 722, 757, 760, 778, 781], "ζ = 1/2": [20, 21, 30, 34, 38, 40, 42, 43, 55, 56, 58, 60, 62, 63, 70, 70, 71, 71, 84, 90, 94, 96, 106, 109, 111, 115, 121, 121, 122, 151, 153, 154, 156, 159, 164, 165, 170, 191, 228, 244, 251, 259, 272, 284, 304, 312, 341, 345, 349, 353, 369, 374, 408, 427, 488, 488, 492, 508, 549, 549, 578, 592, 594, 598, 642, 687, 709, 717, 762, 763, 778, 779]}, "(0, ζ, 0)": {"ζ = 0": [0, 0, 0, 27, 42, 43, 52, 54, 58, 59, 60, 61, 65, 66, 69, 71, 74, 77, 77, 79, 94, 97, 104, 107, 108, 111, 119, 119, 149, 151, 155, 162, 163, 164, 165, 169, 176, 177, 225, 234, 249, 260, 287, 294, 294, 295, 344, 346, 362, 365, 375, 376, 411, 412, 488, 488, 492, 505, 549, 571, 576, 594, 598, 611, 614, 673, 713, 726, 754, 754, 780, 782], "ζ = 1/4*": [18, 27, 32, 44, 50, 51, 56, 57, 58, 60, 64, 66, 67, 68, 69, 77, 78, 86, 89, 94, 96, 99, 102, 102, 110, 116, 132, 134, 142, 142, 148, 156, 161, 164, 178, 179, 194, 205, 235, 245, 247, 250, 275, 278, 294, 306, 345, 348, 354, 361, 380, 384, 402, 408, 483, 494, 510, 513, 565, 578, 580, 583, 608, 609, 621, 677, 714, 725, 751, 752, 775, 777], "ζ = 1/2": [38, 38, 47, 47, 52, 52, 59, 59, 61, 61, 64, 64, 67, 67, 78, 78, 82, 82, 89, 89, 98, 98, 101, 101, 111, 111, 133, 133, 143, 143, 157, 157, 175, 175, 200, 200, 219, 219, 222, 222, 254, 254, 265, 265, 310, 310, 344, 344, 356, 356, 383, 383, 402, 402, 485, 485, 533, 533, 554, 554, 597, 597, 603, 603, 663, 663, 721, 721, 753, 753, 767, 767]}, "(0, 0, ζ)": {"ζ = 0": [0, 0, 0, 27, 33, 42, 43, 52, 54, 58, 59, 60, 65, 68, 70, 71, 74, 77, 77, 94, 95, 97, 104, 107, 110, 111, 119, 121, 124, 151, 155, 159, 163, 164, 164, 165, 176, 178, 225, 234, 249, 260, 275, 287, 294, 295, 343, 344, 346, 368, 375, 400, 411, 412, 488, 488, 488, 518, 549, 549, 591, 594, 596, 598, 611, 615, 724, 726, 754, 758, 780, 784], "ζ = 1/4*": [9, 10, 19, 25, 34, 41, 43, 53, 54, 58, 59, 60, 64, 66, 69, 70, 71, 78, 81, 91, 96, 97, 103, 106, 111, 112, 118, 122, 124, 151, 155, 159, 163, 163, 165, 165, 176, 178, 225, 234, 251, 258, 275, 287, 294, 295, 343, 344, 346, 368, 375, 399, 411, 413, 488, 488, 489, 518, 549, 549, 591, 593, 597, 598, 611, 614, 722, 727, 755, 759, 776, 786], "ζ = 1/2": [13, 18, 19, 29, 34, 40, 43, 54, 56, 57, 58, 60, 62, 63, 67, 70, 72, 80, 84, 88, 96, 97, 103, 106, 111, 112, 117, 123, 124, 152, 155, 159, 162, 163, 166, 166, 176, 178, 225, 234, 254, 255, 275, 287, 294, 295, 343, 344, 346, 368, 376, 398, 410, 413, 488, 488, 490, 518, 549, 549, 591, 593, 597, 598, 611, 614, 722, 728, 757, 758, 774, 787]}}, "density_of_states": {"bin_width_cm-1": 40, "percent_of_modes": [5, 19, 13, 8, 6, 4, 5, 4, 4, 4, 3, 0, 5, 2, 5, 3, 2, 2, 4, 3]}, "mean_frequency_cm-1": 280, "mean_frequency_by_element_cm-1": {"Pb": 72, "As": 227, "O": 411, "Br": 67}, "debye_temperature_of_the_mean_frequency_K": 537, "widest_gap_cm-1": 54, "branch_groups": [{"branches": 46, "range_cm-1": [0, 316], "kinetic_energy_percent": {"As": 31, "O": 30, "Pb": 26, "Br": 13}}, {"branches": 8, "range_cm-1": [340, 427], "kinetic_energy_percent": {"O": 87, "As": 12}}, {"branches": 4, "range_cm-1": [481, 536], "kinetic_energy_percent": {"O": 75, "As": 25}}, {"branches": 10, "range_cm-1": [549, 729], "kinetic_energy_percent": {"O": 85, "As": 15}}, {"branches": 4, "range_cm-1": [748, 787], "kinetic_energy_percent": {"O": 91}}], "zero_point_energy_meV_per_atom": 52.1, "vibrational_free_energy_meV_per_atom": {"50 K": 51, "100 K": 47, "200 K": 28, "298 K": 2, "600 K": -119, "1000 K": -335}, "vibrational_entropy_J_per_K_mol_atoms": {"50 K": 5.2, "100 K": 12.0, "200 K": 22.4, "298 K": 30.0, "600 K": 45.6, "1000 K": 57.9}, "isochoric_heat_capacity_J_per_K_mol_atoms": {"50 K": 7.5, "100 K": 12.3, "200 K": 17.7, "298 K": 20.5, "600 K": 23.5, "1000 K": 24.4}, "isochoric_specific_heat_at_298_K_J_per_g_K": 0.302, "mean_on_site_force_constant_N_per_m": {"Pb": 91, "As": 377, "O": 203, "Br": 24}, "rms_displacement_along_one_axis_at_298_K_Å": null, "rms_displacement_along_one_axis_at_0_K_Å": null, "rms_displacement_by_axis_at_298_K_Å": null}, "structure": {"cell": {"a": 8.344, "b": 5.378, "c": 10.776, "beta": 107.48}, "sites": [["Pb", "2e", 0.0315, 0.25, 0.221], ["Pb", "2e", 0.157, 0.25, 0.6076], ["As", "2e", 0.6002, 0.25, 0.1845], ["As", "2e", 0.6037, 0.25, 0.8352], ["As", "2e", 0.7346, 0.25, 0.5831], ["O", "2e", 0.7655, 0.25, 0.7597], ["O", "2e", 0.7998, 0.25, 0.2977], ["O", "4f", 0.1185, 0.509, 0.4087], ["O", "4f", 0.4809, 0.0032, 0.7368], ["Br", "2e", 0.1919, 0.25, 0.9236]], "relaxed_in": "r²SCAN", "starting_structure": "a calculated one from the Materials Project"}, "ground_state": {"method": "r²SCAN", "program": "dft", "energy_above_hull_meV_per_atom": 0, "magnetic_order": "none"}, "notes_on_the_results": {"notes": ["No mode is imaginary at the wavevectors that were calculated. Between them the interpolation dips to 3i cm⁻¹ in a few modes, which is probably its own error.", "The zone's boundary is listed only where a wave doubles the cell. The softest mode there has 69% of its kinetic energy on Pb and 21% on As, and moves the atoms mostly along b. Pb moves furthest.", "The displacements are unsettled and may be far off, and the sums at 50 to 200 K are less sure than the rest, since they rest on the longest waves, which the interpolation makes too soft.", "The dispersion's lines are in the reciprocal axes of the conventional cell, and run from Γ up to the wave that doubles the primitive cell. A point with * is interpolated, which is least sure for the lowest branches, and can make a real mode imaginary. At ζ = 0 the longitudinal modes have their shift for that direction. Here the interpolation may well make the lowest modes too soft."]}, "run_times": {"this_property": ["r²SCAN single point (24 atoms, 32 k-points): 24 s on 4 vCPUs (AMD EPYC).", "r²SCAN single point, 182 runs: from 8 s (24 atoms, 32 k-points) to 29 s (48 atoms, 16 k-points) on 16 vCPUs (AMD EPYC), summing to 56 min.", "r²SCAN DFPT permittivity and Born charges with their ground state (24 atoms, 24 k-points, further k-points of its own for the field's response): 40 s on 16 vCPUs (AMD EPYC).", "phonopy, phonon spectrum and thermal properties from given force constants (24 atoms): 7 s on 4 vCPUs (AMD EPYC).", "phonopy, phonon density of states from given force constants (24 atoms): 3 s on 4 vCPUs (AMD EPYC).", "phonopy, phonon dispersion from given force constants (24 atoms): 2 s on 4 vCPUs (AMD EPYC).", "Together these used 15 vCPU-hours."]}}